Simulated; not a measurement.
{"formula": "Mg12AuIn3", "space_group": "P4/mmm", "property": "optical response and colour of a metal", "method": {"name": "r²SCAN", "program": "dft", "known_error": "In our tests on 21 metals, its reflectance near 633 nm missed the measured one by 4 percentage points in the median, but by 19 to 28 in copper, TiN and AuAl₂, and in an earlier test by 38 in VN."}, "notes": ["The spectrum is that of independent particles, without local fields or spin–orbit coupling. The free electrons' damping isn't calculated, but taken as 0.1 eV. The transitions between bands are smeared by 0.1 eV, and their lifetimes, which would smooth peaks and dips, are left out.", "A reflectance is a flat surface's at normal incidence, and the colour is that of its mirror reflection in daylight. They and ε are means over polarisations. The film is free-standing and has that mean ε, and the sunlight is AM1.5G. The sphere is far smaller than the wavelength, and a value for a range is a mean over photon energy. The dip is the lowest clear local minimum from 390 to 750 nm, and its place is only rough.", "The lowest plasmon is taken as the first energy at which ε₁ rises through zero with an ε₂ under 2, or under 5 if that zero is sharp. The strongest peak of energy loss can lie far higher. Over 8 eV ε₁ often grazes zero, so the plasmon can be many eV wide, and another zero could have counted. Its energy hasn't been tested against measurement."], "values": {"unscreened_plasma_energy_of_free_electrons_eV": 6.64, "least_unscreened_plasma_energy_over_polarisations_eV": 5.82, "polarisation_of_plasmon_and_onset": "across c", "lowest_plasmon_eV": 11.3, "interband_onset_eV": null, "reflectance_percent": {"450 nm": 80, "550 nm": 82, "633 nm": 85, "650 nm": 86}, "permittivity_at_633_nm": {"ε1": -28, "ε2": 14}, "dip_in_reflectance": {"wavelength_nm": 480, "reflectance_percent": 79}, "interband_ε2": {"0.5 eV": 146, "0.75 eV": 61, "1 eV": 43, "1.25 eV": 53, "1.5 eV": 36, "2 eV": 13, "3 eV": 6.4, "5 eV": 1.4}, "plasmonic_quality_−ε1/ε2_at_633_nm": 2.0, "colour_CIELAB": {"L*": 93, "a*": 2, "b*": 2, "C*": 2}, "sunlight_absorbed_by_an_opaque_piece_percent": 16, "daylight_through_a_10_nm_film_percent": 22, "width_of_hyperbolic_range_eV": 0.0, "absorption_of_a_small_sphere_in_water_um2_per_um3": {"400 to 700 nm": 8.2, "700 to 1350 nm": 1.7}, "mean_interband_ε2_from_800_to_2500_nm": 60}, "structure": {"cell": {"a": 4.415, "c": 17.516}, "sites": [["Mg", "1a", 0, 0, 0], ["Mg", "1b", 0, 0, 0.5], ["Mg", "2g", 0, 0, 0.242], ["Mg", "4i", 0, 0.5, 0.1135], ["Mg", "4i", 0, 0.5, 0.3713], ["Au", "1c", 0.5, 0.5, 0], ["In", "1d", 0.5, 0.5, 0.5], ["In", "2h", 0.5, 0.5, 0.2428]], "relaxed_in": "r²SCAN", "starting_structure": "a calculated one from the Alexandria database"}, "ground_state": {"method": "r²SCAN", "program": "dft", "energy_above_hull_meV_per_atom": 28, "magnetic_order": "none"}, "notes_on_the_results": {"notes": ["The free electrons' plasma energy is 6.64 eV (7.0 across c and 5.8 along c). The plasmon is given for light polarised across c, where the crystal conducts best. With the transitions between bands, the lowest plasmon lies at 11.30 eV, where that polarisation's ε₁ rises through zero and ε₂, with the free electrons' part, is 0.26.", "For light polarised across c, the ε₂ of the transitions between bands is already over 1 at 0.3 eV, the lowest energy that is looked at, so no onset is given. A clear window, in which it stays under 1 just above the plasmon, is looked for only where the plasmon lies under 5 eV.", "The absorption of a small sphere of it in water has no strong, clear peak between 0.5 and 5 eV, but rises to 242 μm² per μm³ by 5 eV. The sphere's plasmon needs ε₁ near −3.5 and a small ε₂."]}, "run_times": {"this_property": ["r²SCAN single point with independent-particle optics (16 atoms, 196 k-points, 98-point k-mesh for the optics, 191 bands, k·p interpolation between the k-points): 1.9 min on 4 vCPUs (AMD EPYC)."]}}